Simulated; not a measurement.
{"formula": "Li2Co(CO3)2", "space_group": "P2_1/c", "property": "band gap", "method": {"name": "HSE06, without phonons or spin–orbit coupling", "program": "dft", "known_error": "In our tests on 44 magnetic insulators of 3d metals, HSE06 missed the measured gap, mostly an edge of absorption, by 0.7 eV on average, and was usually too wide."}, "notes": ["Excitations within a partly filled d shell can absorb light far below this gap.", "Coordinates of k are in the reciprocal axes of the conventional cell.", "The remaining notes are on the crystal's structure and ground state.", "r²SCAN+U can choose the wrong magnetic order, or give one to a crystal that really has none."], "caution": "The crystal's structure or ground state is in some doubt; see the notes after the results.", "values": {"band_gap_eV": 4.87, "gap_type": "indirect, but nearly direct", "valence_top_at": "zone-boundary point k = (0, 0.5, 0.5)", "conduction_bottom_at": "zone-boundary point k = (0, 0, 0.5)", "least_direct_gap_eV": 4.89, "least_direct_gap_at": "zone-boundary point k = (0, 0.5, 0.5)", "sizes_of_the_largest_moments_within_atomic_spheres_μB": {"Co": 2.61}}, "structure": {"cell": {"a": 5.146, "b": 7.249, "c": 8.019, "beta": 111}, "sites": [["Li", "4e", 0.4472, 0.1546, 0.8556], ["Co", "2a", 0, 0, 0], ["C", "4e", 0.1202, 0.6982, 0.2781], ["O", "4e", 0.1261, 0.2015, 0.218], ["O", "4e", 0.201, 0.7002, 0.6765], ["O", "4e", 0.2947, 0.5836, 0.3855]], "relaxed_in": "r²SCAN+U (U = 2.3 eV on Co)", "starting_structure": "a calculated one from the Materials Project"}, "ground_state": {"method": "r²SCAN+U", "program": "dft", "energy_above_hull_meV_per_atom": 54, "band_gap_eV": 3.67, "magnetic_order": "antiferromagnetic"}, "notes_on_the_results": {"notes": ["The remaining notes are on the crystal's structure and ground state.", "The crystal's relaxation moved far from the starting structure.", "Another structure of this formula, one from the Materials Project in space group Fdd2, lies 12 meV per atom below the crystal."]}, "run_times": {"this_property": ["HSE06 single point with band energies (22 atoms, 24 k-points, bands at 4 k-points, spin-polarised): 70 s on 16 vCPUs (Intel Xeon)."]}}